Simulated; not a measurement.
{"formula": "AgIn2AsTe2", "space_group": "I-4m2", "property": "a calculation that gave no result", "of": {"calculation": "an absorption spectrum with spin–orbit coupling", "settings": {"gap": "HSE06", "wavelength": 589, "thickness": 500}}, "method": {"name": "an absorption spectrum with spin–orbit coupling, for the crystal as relaxed in r²SCAN+rVV10", "program": "dft"}, "notes": ["The remaining notes are on the crystal's structure and ground state.", "The ground state's two gaps alone don't show whether spin–orbit coupling has inverted the bands.", "r²SCAN+rVV10 puts Cu's and Ag's filled d levels too high, so such a compound's gap is typically 0.6 to 1.1 eV too narrow, and can close.", "With spin–orbit coupling a gap in r²SCAN+rVV10 is usually too narrow, unless the bands are inverted, so it needn't be nearer the real one than the gap without."], "structure": {"cell": {"a": 4.424, "c": 19.357}, "sites": [["Ag", "2a", 0, 0, 0], ["In", "4e", 0, 0, 0.326], ["As", "2c", 0, 0.5, 0.25], ["Te", "4f", 0, 0.5, 0.585]], "relaxed_in": "r²SCAN+rVV10", "starting_structure": "a calculated one, made by putting other elements into a structure from the Materials Project or the Crystallography Open Database and relaxing it with the learned potential PET-OMat"}, "ground_state": {"method": "r²SCAN+rVV10", "program": "dft", "energy_above_hull_meV_per_atom": 12, "magnetic_order": "none"}, "notes_on_the_results": {"notes": ["With spin–orbit coupling r²SCAN's bands have no gap, against 0.14 eV without it, and a metal's spectrum with the coupling hasn't been set up here."]}, "run_times": {"this_calculation": ["r²SCAN single point, 2 runs (6 atoms): 11 s (75 k-points) and 16 s (243 k-points) on 4 vCPUs (Intel Xeon).", "r²SCAN single point with band energies, 4 runs (6 atoms, 147 k-points): from 6 s (bands at 14 k-points) to 27 s (bands at 65 k-points) on 4 vCPUs, summing to 63 s.", "r²SCAN+SOC single point with band energies (6 atoms, 72 k-points, with a search for the band edges): 90 s on 16 vCPUs (AMD EPYC).", "Together these used 30 vCPU-minutes."]}}